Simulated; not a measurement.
{"formula": "Eu3AuO6", "space_group": "P-1", "property": "magnetic ground state among collinear orders", "method": {"name": "r²SCAN", "program": "dft", "known_error": "On compounds whose moments are Eu's in our tests, it told rightly whether a magnet has a net moment or is an antiferromagnet in 40 of 65, gave a net moment to 25 of the 51 antiferromagnets, and gave moments to all 6 that have no magnetic order. Its competing phases and elements may have used one too. Put on one zero, their energies agreed within 0.13 meV per atom in nine of ten, but about one magnetic run in fifty ended in another state."}, "notes": ["The moments are spins alone, and a site's is that within a sphere whose radius is about 0.4 of its atom's shortest bond.", "A label such as Eu1 counts that element's sites, in the structure's order.", "The values with spin–orbit coupling rest on a further run, with no atom moved and the spins started along c. All the others leave it out.", "r²SCAN puts Eu's filled 4f levels too high, which narrows the gap of a compound of divalent Eu or closes it, and its volume can be 5% too small. It also binds trivalent Eu too weakly, by about 0.6 eV for each Eu atom beyond its usual error, in our test against measurement.", "Beside the open 4f shell of trivalent Ce, Eu or Yb, the gap in r²SCAN usually opens at the 4f levels, and was 4 to 8 times too narrow in our tests on five oxides."], "caution": "Some of these results are doubtful; see the notes after them.", "structure": {"cell": {"a": 3.732, "b": 5.598, "c": 7.016, "alpha": 91.1, "beta": 103.29, "gamma": 90.82}, "sites": [["Eu", "1a", 0, 0, 0], ["Eu", "2i", 0.3867, 0.4741, 0.7313], ["Au", "1b", 0, 0, 0.5], ["O", "2i", 0.1269, 0.7884, 0.2943], ["O", "2i", 0.16, 0.2976, 0.3833], ["O", "2i", 0.4859, 0.7456, 0.9801]], "relaxed_in": "r²SCAN", "starting_structure": "a measured one from the Crystallography Open Database"}, "values": {"magnetic_order": "ferromagnetic", "kind_of_order_is_decided_in_this_method": true, "net_moment_μB_per_formula_unit": 18.0, "magnetisation_T": 1.47, "site_moments_μB": {"Eu1": 5.99, "Eu2": 5.94, "O1": -0.06, "O2": -0.05, "O3": -0.13}, "with_spin_orbit": {"sizes_of_spin_moments_μB": {"Eu": 5.93}, "net_spin_moment_μB_per_formula_unit": 17.92}, "without_it_on_the_same_k_points": {"sizes_of_spin_moments_μB": {"Eu": 5.96}, "net_spin_moment_μB_per_formula_unit": 18.0}, "list_of_orders": [{"order": "parallel spins", "energy_meV_per_magnetic_atom": 0}, {"order": "spins opposed in all of the Eu2–Eu2 pairs at 3.55 Å, none at 3.67 Å, none of the Eu1–Eu1 pairs at 3.73 Å, none of the Eu1–Eu2 pairs at 3.74 Å and all at 5.60 Å", "energy_meV_per_magnetic_atom": 3.8}, {"order": "spins opposed in none of the Eu2–Eu2 pairs at 3.55 Å, all at 3.67 Å, none of the Eu1–Eu1 pairs at 3.73 Å, all of the Eu1–Eu2 pairs at 3.74 Å and none at 5.60 Å", "energy_meV_per_magnetic_atom": 3.9}]}, "ground_state": {"method": "r²SCAN", "program": "dft", "energy_above_hull_meV_per_atom": 0}, "notes_on_the_results": {"notes": ["By their coarse meshes of k-points, the list's energies can be several meV off.", "Its Eu has a moment of about 6 μB, which marks it as trivalent, or nearly so. The real trivalent ion has no moment in its ground state, since its orbital moment, which is left out here, cancels its spin. r²SCAN also puts its one empty majority-spin 4f level at or just above the Fermi level, which closes any real gap or makes it far too narrow.", "The pairs that O bridges at over 140° are Eu–O–Eu at 5.60 Å (168°).", "This is the lowest state found from 18 collinear starts. The list's distances and energies, per Eu, are from rougher runs with fewer k-points, on the structure relaxed from parallel spins. With the two compared states relaxed and with the full k-points, the best other state lies 3.8 meV per Eu higher. The list leaves out further states, from +4.4 up."]}}